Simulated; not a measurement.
{"formula": "Hf5Bi", "space_group": "Cmmm", "property": "orbital make-up of the electronic states", "method": {"name": "r²SCAN, with Löwdin's projections of the states", "program": "our DFT code", "known_error": "In our tests on 61 crystals, our DFT code and VASP agreed within 0.05 eV on a centre and 1 point on a share nine times in ten, but another choice of orbitals often changes a share by 10 to 60% of itself, and typically moves a centre by 0.1 eV, or by 0.3 for an early metal's d and 0.7 for a metal's p."}, "notes": ["Our DFT code projects the states on free atoms' orbitals, made orthogonal by Löwdin's method, and our own script averages over energy, so counts and shares are approximate.", "A shell's centre is the mean energy of the middle 80% of its filled states, over all its element's atoms, and its marks are the means around their 10% and 90% points. Its count includes its share of the bonds, so a formally empty shell has one too.", "Energies are from the Fermi level, and states are counted down to −17 eV. A shell may have gaps between its marks, so its centre is a mean and needn't be a level. Weight in a distant band can pull a mark far out, and the centre too.", "Densities of states are of both spins, and are converged to about 5%, except beside narrow peaks and in dips. Those at the Fermi level are averaged over about 0.1 eV, so beside a steep edge they take in its tail.", "The rest of the states lies in shells that aren't named, such as most elements' outer s, or in no orbital, as between the atoms. Most metals' empty p shells aren't projected on, so their neighbours' counts and shares take in part of that weight.", "These states are calculated without spin–orbit coupling, which would split Bi 6p and Hf 5d."], "values": {"filled_shells": {"Hf 5d": {"electrons_per_atom": 3.1, "centre_eV": -1.72, "lower_mark_eV": -4.1, "upper_mark_eV": -0.4}, "Bi 6s": {"electrons_per_atom": 1.5, "centre_eV": -12.15, "lower_mark_eV": -12.6, "upper_mark_eV": -9.9}, "Bi 6p": {"electrons_per_atom": 3.6, "centre_eV": -4.02, "lower_mark_eV": -5.9, "upper_mark_eV": -1.7}}, "states_at_the_fermi_level_per_eV_per_atom": 1.12, "mean_states_per_eV_per_atom_in_ranges_from_the_fermi_level": {"−1.5 to 0 eV": 0.93, "−0.3 to 0 eV": 0.77, "0 to 0.3 eV": 1.01, "0 to 1.5 eV": 0.87}, "shares_at_the_fermi_level_percent": {"Hf 5d": 87, "Bi 6p": 2, "Bi 6s": 1, "the rest": 11}, "states_at_the_fermi_level_per_eV_per_atom_of_its_element": {"Hf 5d": 1.17, "Bi 6s": 0.043, "Bi 6p": 0.13}}, "structure": {"cell": {"a": 4.384, "b": 14.223, "c": 4.334}, "sites": [["Hf", "2a", 0, 0, 0], ["Hf", "4i", 0, 0.329, 0], ["Hf", "4j", 0, 0.1731, 0.5], ["Bi", "2c", 0.5, 0, 0.5]], "relaxed_in": "r²SCAN", "starting_structure": "a calculated one from the Alexandria database"}, "ground_state": {"method": "r²SCAN", "program": "our DFT code", "energy_above_hull_meV_per_atom": 51, "magnetic_order": "none"}, "notes_on_the_results": {"notes": ["Within 1.5 eV of the Fermi level the density of states, per eV and atom and averaged over about 0.1 eV, is highest (1.39) at −0.70 eV. It stays above half of that from −1.63 to −0.33 eV, which reaches beyond those 1.5 eV. Within 1.5 eV of the Fermi level it is lowest (0.47) at +1.30 eV."]}, "run_times": {"this_property": ["Our DFT code, r²SCAN single point with density of states (6 atoms, 648 k-points, 3,840-point k-mesh for the density of states): 32 s on 16 vCPUs (AMD EPYC)."]}}